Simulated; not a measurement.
{"formula": "CsRb2InBi2", "space_group": "Ibam", "property": "Bader charges", "method": {"name": "r²SCAN+rVV10, with Bader's analysis of the density", "program": "our DFT code", "known_error": "In our tests on over 100 crystals, our DFT code's and VASP's mean charges of an element differed by 0.01 e in the median, and by about 0.3 e at most, in perchlorates, where our DFT code's match a calculation with all the electrons."}, "notes": ["A Bader charge is not an oxidation state: in a salt it's usually smaller, and in an alloy it also counts how the atoms share the space.", "Our own script averages the atoms' charges, and gives any maximum of the density on a bond between two like atoms of a non-metal or metalloid to those atoms.", "The values leave out spin–orbit coupling.", "The remaining notes are on the crystal's structure and ground state.", "The ground state's two gaps alone don't show whether spin–orbit coupling has inverted the bands.", "Without spin–orbit coupling, the gap in r²SCAN+rVV10 of a compound of Pb, Bi or Po can be far wider than the real one, as it is in PbTe and Bi₂Te₃.", "With spin–orbit coupling a gap in r²SCAN+rVV10 is usually too narrow, unless the bands are inverted, so it needn't be nearer the real one than the gap without."], "values": {"mean_charges_e": {"Cs": 0.65, "Rb": 0.73, "In": 0.27, "Bi": -1.19}, "mean_basin_volumes_Å3": {"Cs": 44.1, "Rb": 34.8, "In": 27.8, "Bi": 63.6}}, "structure": {"cell": {"a": 9.364, "b": 15.472, "c": 7.74}, "sites": [["Cs", "4a", 0, 0, 0.25], ["Rb", "8j", 0.1888, 0.3269, 0], ["In", "4b", 0.5, 0, 0.25], ["Bi", "8j", 0.1821, 0.599, 0]], "relaxed_in": "r²SCAN+rVV10", "starting_structure": "a calculated one from the Alexandria database"}, "ground_state": {"method": "r²SCAN+rVV10", "program": "our DFT code", "energy_above_hull_meV_per_atom": 24, "magnetic_order": "none"}, "notes_on_the_results": {"notes": ["The basins leave out 4% of the cell, where the density is under 0.001 electrons per bohr³."]}, "run_times": {"this_property": ["Our DFT code, r²SCAN+rVV10 single point with Bader charges (12 atoms, 72 k-points): 42 s on 4 vCPUs (Intel Xeon)."]}}